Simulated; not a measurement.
{"molecule": "BH2(OtBu)", "what": "The cross section and rate for the ionisation of (tert-butoxy)borane by electrons, with its polarisability, in the gas", "formula": "C4H11BO", "ligands": {"OtBu": "tert-butoxo"}, "about": "Each species is calculated as one molecule in vacuum, in its lowest form found. Molecules are chosen to fill series, and some have never been made.", "series": ["The ions of MH2(OtBu), in the gas", "The ions of B(OtBu)X2, in the gas", "The ions of BH2X, in the gas"], "method": {"structure": "The lowest form found of the neutral, a singlet, from starts that the learned potential OrbMol-v2 proposed. It was relaxed in ωB97X-D3(BJ), in PySCF.", "cross_section": "The binary-encounter-Bethe (BEB) model of Kim and Rudd (Phys. Rev. A 50, 3954), a formula with no fitted constant, on the binding and kinetic energies of Hartree–Fock orbitals from PySCF 2.15.1. Those are in def2-TZVP. The level with the largest share (97%) of the orbital that ωB97X-D3(BJ)'s ion lacks is moved to ωB97M-V's vertical ionisation energy, as is any that lies above that, and the others keep Hartree–Fock's energies, which are often too deep. The rates depend strongly on those levels, so they're rougher than the peak. It's the total over all the ions that a collision gives, but leaves out excitation followed by autoionisation. Orbitals of like energies are listed together.", "on_G₀W₀'s_levels": "The same sum, on ωB97X-D3(BJ)'s orbitals in that basis, with their binding energies from PySCF's G₀W₀ (density-fitted, by analytic continuation), and with no level moved. Each estimates a band of the photoelectron spectrum, without spin–orbit coupling, though beyond about 20 eV a real band often breaks up into satellites. Levels that DFT puts deeper than 40 eV only keep DFT's energies, and are marked so. A level's make-up is Löwdin's, in the free atoms' orbitals.", "dipole_and_polarisability": "ωB97M-V without its VV10 term, in PySCF, with all electrons in x2c-TZVPPall and diffuse functions. The polarisability is the electronic part alone, from the dipole in small static fields."}, "checks_against_measurements": ["On 13 measured peak cross sections of main-group molecules (etchants, CO2 and halides of Si, Ga, Ge and Sn), BEB on Hartree–Fock's levels is off by a mean of 1.54 Å² (20.6%), and it misses the limits that were set beforehand (20% in values, 50% in their differences, and 85% of those with the right sign). Its mean signed error is -9.8%, and its largest is 3.71 Å². Its differences between related molecules are 38% off, and 10 of the 11 that are clearly not zero have the right sign. On those 13, BEB on G₀W₀'s levels is off by 22.7%, and misses the limits too. On 7 more (alcohols, oxides of nitrogen and C2H2), which are too few to judge, the two are off by 12.5% and 20.6%, or 16.1% and 19.5% with a rough value for SiMe4.", "The rates, and the cross sections away from the peak, aren't checked.", "On 240 measured photoelectron bands up to 20 eV, of 50 small closed-shell molecules with no metal (matched in order), G₀W₀ is off by a mean of 0.24 eV (1.6%) and at most 1.0 eV, which passes the limit of 3% that was set beforehand. On 58 measured first bands of closed shells, many with heavy atoms, G₀W₀ is off by a mean of 0.15 eV (1.3%) and at most 0.5 eV, which passes the limit of 3% that was set beforehand. Radicals' aren't checked.", "On 16 measured polarisabilities (of hydrides, halides, three metallocenes and OsO4), ωB97M-V is off by a mean of 0.31 Å³ (3.6%), which passes the limit of 6% that was set beforehand, as do its trends. It had no case like this one, so this counts as unchecked."], "vertical_ionisation_energy_eV": {"ωB97M-V": 10.48, "PBE0-D3(BJ)": 10.19, "r²SCAN-D4": 9.93, "B2GP-PLYP-D3(BJ)": 10.59, "CCSD(T)": 10.72}, "Hartree–Fock_orbitals_[binding_eV,kinetic_eV,electrons]": [[11.7, 38.7, 2, "moved to the ionisation energy"], [12.4, 44.9, 2], [13.0, 33.0, 2], [14.0, 37.0, 2], [14.2, 28.8, 2], [14.3, 32.9, 2], [14.7, 33.4, 2], [15.5, 31.3, 4], [16.4, 25.8, 2], [17.1, 32.3, 2], [17.6, 32.0, 2], [18.7, 39.5, 2], [21.8, 44.0, 2], [25.7, 34.9, 4], [29.3, 40.2, 2], [37.3, 69.4, 2], [207.1, 296.7, 2], [305.9, 435.9, 8], [559.5, 794.3, 2]], "BEB_cross_section_Å²": {"12 eV": 0.162, "15 eV": 0.94, "20 eV": 3.83, "30 eV": 8.59, "50 eV": 12.8, "70 eV": 13.9, "100 eV": 13.7, "200 eV": 11.1, "500 eV": 6.56, "1000 eV": 3.99}, "its_peak": {"eV": 80, "Å²": 14.0}, "BEB_rate_coefficient_for_Maxwellian_electrons_m³_per_s": {"kT = 2 eV": {"value": 1.5e-16, "with_the_methods'_highest_and_lowest_ionisation_energies": [1.4e-16, 1.9e-16]}, "kT = 3 eV": {"value": 1.6e-15, "with_the_methods'_highest_and_lowest_ionisation_energies": [1.6e-15, 1.8e-15]}, "kT = 5 eV": {"value": 1.3e-14, "with_the_methods'_highest_and_lowest_ionisation_energies": [1.3e-14, 1.4e-14]}, "kT = 10 eV": {"value": 8.3e-14, "with_the_methods'_highest_and_lowest_ionisation_energies": [8.2e-14, 8.5e-14]}}, "on_G₀W₀'s_levels": {"G₀W₀_levels_[binding_eV,kinetic_eV,electrons,make-up]": [[10.9, 42.8, 2, "33% O 2p, 33% H 1s"], [11.5, 47.9, 2, "43% C 2p, 37% O 2p"], [12.3, 33.8, 2, "53% C 2p, 26% H 1s"], [13.1, 37.4, 2, "45% C 2p, 29% H 1s"], [13.5, 29.3, 2, "57% C 2p, 41% H 1s"], [13.5, 35.4, 2, "39% C 2p, 34% H 1s"], [13.9, 34.6, 2, "38% C 2p, 33% H 1s"], [14.5, 30.7, 4, "48% C 2p, 30% H 1s"], [15.4, 26.6, 2, "37% H 1s, 36% C 2p"], [15.8, 31.3, 2, "60% C 2p, 20% H 1s"], [16.4, 31.2, 2, "43% C 2p, 23% H 1s"], [17.1, 37.8, 2, "42% C 2p, 22% H 1s"], [19.8, 45.5, 2, "35% O 2p"], [22.8, 35.7, 4, "46% C 2s, 32% H 1s"], [25.5, 41.9, 2, "55% C 2s"], [31.6, 69.4, 2, "61% O 2s"], [186.6, 296.1, 2, "99% B 1s", "DFT's"], [279.9, 435.5, 8, "99% C 1s", "DFT's"], [523.3, 793.8, 2, "100% O 1s", "DFT's"]], "BEB_cross_section_Å²": {"12 eV": 0.135, "15 eV": 1.28, "20 eV": 4.71, "30 eV": 9.96, "50 eV": 14.4, "70 eV": 15.4, "100 eV": 15.1, "200 eV": 12.1, "500 eV": 7.12, "1000 eV": 4.32}, "its_peak": {"eV": 76, "Å²": 15.4}, "BEB_rate_coefficient_for_Maxwellian_electrons_m³_per_s": {"kT = 2 eV": 1.8e-16, "kT = 3 eV": 2e-15, "kT = 5 eV": 1.6e-14, "kT = 10 eV": 9.6e-14}, "agreement": "Its first level, at 10.94 eV, is 4% above ωB97M-V's vertical ionisation energy. Its peak is 11% above that on Hartree–Fock's levels, and its rate at kT = 3 eV is 23% above theirs."}, "in_ωB97M-V": {"dipole_moment_D": 1.96, "mean_polarisability_Å³": 10.4}, "atoms_in_ωB97X-D3(BJ)_Å": "B 0.000 0.000 0.000; H -0.914 0.372 0.685; H 0.680 -0.942 0.319; C 2.633 0.517 -1.392; C 1.277 0.380 -2.083; C 1.125 1.423 -3.189; C 1.068 -1.029 -2.634; O 0.219 0.688 -1.133; H 2.745 -0.224 -0.587; H 3.446 0.361 -2.118; H 2.741 1.525 -0.961; H 1.234 2.436 -2.775; H 0.130 1.345 -3.651; H 1.889 1.275 -3.968; H 1.818 -1.248 -3.410; H 0.067 -1.118 -3.085; H 1.166 -1.784 -1.840", "run_times": ["ωB97X-D3(BJ) relaxations of a neutral species, with its vibrations, and its single points in four functionals and with spin–orbit coupling, and its ions at that structure, its Hartree–Fock orbitals and its dipole in small fields, in PySCF (17 atoms): 321 s on 8 vCPUs (Intel Xeon).", "ωB97X-D3(BJ) single points of a neutral and its cation, with the neutral's Hartree–Fock orbitals and G0W0 levels, in PySCF (17 atoms): 67 s on 4 vCPUs (AMD EPYC)."]}